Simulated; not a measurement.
{"formula": "PdSbSe", "space_group": "P2_13", "property": "orbital make-up of the electronic states", "method": {"name": "r²SCAN, with Löwdin's projections of the states", "program": "our DFT code", "known_error": "In our tests on 61 crystals, our DFT code and VASP agreed within 0.05 eV on a centre and 1 point on a share nine times in ten, but another choice of orbitals often changes a share by 10 to 60% of itself, and typically moves a centre by 0.1 eV, or by 0.3 for an early metal's d and 0.7 for a metal's p."}, "notes": ["Our DFT code projects the states on free atoms' orbitals, made orthogonal by Löwdin's method, and our own script averages over energy, so counts and shares are approximate.", "A shell's centre is the mean energy of the middle 80% of its filled states, over all its element's atoms, and its marks are the means around their 10% and 90% points. Its count includes its share of the bonds, so a formally empty shell has one too.", "Energies are from the Fermi level, and states are counted down to −12 eV, or −17 for Sb 5s, Sb 5p and Se 4p. A shell may have gaps between its marks, so its centre is a mean and needn't be a level. Weight in a distant band can pull a mark far out, and the centre too.", "Densities of states are of both spins, and are converged to about 5%, except beside narrow peaks and in dips. Those at the Fermi level are averaged over about 0.1 eV, so beside a steep edge they take in its tail.", "The rest of the states lies in shells that aren't named, such as most elements' outer s, or in no orbital, as between the atoms. Most metals' empty p shells aren't projected on, so their neighbours' counts and shares take in part of that weight.", "These states are calculated without spin–orbit coupling, which would split Sb 5p and Se 4p."], "structure": {"cell": {"a": 6.389}, "sites": [["Pd", "4a", 0.2515, 0.2515, 0.2515], ["Sb", "4a", 0.6283, 0.6283, 0.6283], ["Se", "4a", 0.8675, 0.8675, 0.8675]], "relaxed_in": "r²SCAN", "starting_structure": "a measured one from the Crystallography Open Database"}, "values": {"filled_shells": {"Pd 4d": {"electrons_per_atom": 9.1, "centre_eV": -3.6, "lower_mark_eV": -5.3, "upper_mark_eV": -2.1}, "Sb 5s": {"electrons_per_atom": 1.8, "centre_eV": -9.39, "lower_mark_eV": -11.3, "upper_mark_eV": -3.1}, "Sb 5p": {"electrons_per_atom": 2.9, "centre_eV": -3.73, "lower_mark_eV": -7.2, "upper_mark_eV": -1.2}, "Se 4p": {"electrons_per_atom": 4.5, "centre_eV": -3.7, "lower_mark_eV": -6.2, "upper_mark_eV": -1.2}}, "states_at_the_fermi_level_per_eV_per_atom": 0.42, "mean_states_per_eV_per_atom_in_ranges_from_the_fermi_level": {"−1.5 to 0 eV": 0.34, "−0.3 to 0 eV": 0.55, "0 to 0.3 eV": 0.22, "0 to 1.5 eV": 0.4}, "shares_at_the_fermi_level_percent": {"Se 4p": 35, "Pd 4d": 34, "Sb 5p": 18, "Sb 5s": 9, "the rest": 5}, "states_at_the_fermi_level_per_eV_per_atom_of_its_element": {"Pd 4d": 0.42, "Sb 5s": 0.11, "Sb 5p": 0.23, "Se 4p": 0.44}}, "ground_state": {"method": "r²SCAN", "program": "our DFT code", "energy_above_hull_meV_per_atom": 0, "magnetic_order": "none"}, "notes_on_the_results": {"notes": ["Within 1.5 eV of the Fermi level the density of states, per eV and atom and averaged over about 0.1 eV, is highest (0.72) at +1.25 eV. Within 1.5 eV of the Fermi level it is lowest (0.026) at −0.95 eV."]}, "run_times": {"this_property": ["Our DFT code, r²SCAN single point with density of states (12 atoms, 6×6×6 k-mesh, 11×11×11 k-mesh for the density of states): 20 s on 16 vCPUs (AMD EPYC)."]}}